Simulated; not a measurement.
{"formula": "Ca3PdAs2", "space_group": "Pnma", "property": "band gap", "method": {"name": "HSE06, without phonons or spin–orbit coupling, but for the values that name the coupling", "program": "dft", "known_error": "In our tests on nine compounds of Pd, Pt or Ir without moments, none an oxide, fluoride or chloride, HSE06 missed the measured gap by 0.3 eV on average, either way."}, "notes": ["HSE06's band edges were sought on its k-mesh, at points where the ground state's bands lie at or near their edges, and where its own levels pointed to a narrower gap. So a place that symmetry doesn't fix is usually taken from those bands, and is only rough.", "Coordinates of k are in the reciprocal axes of the conventional cell."], "structure": {"cell": {"a": 11.633, "b": 4.336, "c": 11.465}, "sites": [["Ca", "4c", 0.053, 0.25, 0.1243], ["Ca", "4c", 0.2175, 0.25, 0.8072], ["Ca", "4c", 0.3796, 0.25, 0.0531], ["Pd", "4c", 0.1282, 0.25, 0.3681], ["As", "4c", 0.311, 0.25, 0.4963], ["As", "4c", 0.4887, 0.25, 0.8104]], "relaxed_in": "r²SCAN", "starting_structure": "a calculated one from the Alexandria database"}, "values": {"band_gap_eV": 0.68, "gap_type": "direct", "valence_top_at": "near k = (0, 0, 0.14)", "conduction_bottom_at": "near k = (0, 0, 0.14)", "least_direct_gap_eV": 0.68, "band_gap_with_spin_orbit_eV": 0.68}, "ground_state": {"method": "r²SCAN", "program": "dft", "energy_above_hull_meV_per_atom": 0, "band_gap_eV": 0.4, "magnetic_order": "none"}, "notes_on_the_results": {"notes": ["Spin–orbit coupling doesn't change the gap in r²SCAN on this structure, and so is taken not to change HSE06's."]}, "run_times": {"this_property": ["HSE06 single point with band energies (24 atoms, 32 k-points, bands at 3 k-points): 54 s on 32 vCPUs (Intel Xeon).", "r²SCAN+SOC single point with band energies (24 atoms, 24 k-points, with a search for the band edges over many further k-points): 46 s on 16 vCPUs (Intel Xeon).", "Together these used 41 vCPU-minutes.", "Of these, the runs added for a study of the band edges with spin–orbit coupling (methods run: r²SCAN+SOC) used 12 vCPU-minutes.", "A calculation may also rest on runs that weren't added for it."]}}